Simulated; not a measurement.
{"series": "Sn in silicides, on a non-metal's site", "what_changes": "the host", "about": "These values are gathered from the members' own records, and the series may have further members that aren't given here. A pair of members is compared in the methods that have both. The methods disagree on it if two put it in opposite orders, each by more than any stated margin, and it's otherwise too close to tell if one is within that margin. Signs are counted likewise. A percentage is null where the mean size is within the margin. Agreement between methods doesn't show that they're right.", "quantities": [{"quantity": "the solution energy from the guest's element, with the replaced atom going to its own pure element, in eV", "methods_and_checks": [{"for": ["C49 TiSi₂ (Si site)", "TiSi (Si site)", "TiSi₂ (Si site)", "Ti₅Si₃ (Si site)", "CoSi₂ (Si site)", "NiSi (Si site)", "NiSi₂ (Si site)", "Ni₂Si (Si site)", "Ni₃Si (Si site)", "ZrSi₂ (Si site)", "NbSi₂ (Si site)", "MoSi₂ (Si site)", "Mo₃Si (Si site)", "CsCl-type RuSi (Si site)", "RhSi (Si site)", "Pd₂Si (Si site)", "TaSi₂ (Si site)", "WSi₂ (Si site)", "IrSi (Si site)"], "about": "Calculated in the DFT code at 0 K, at r²SCAN's structures, which began from a learned potential's search. The other methods are single points. These solution energies haven't been checked against measurements."}, {"for": ["VSi₂ (Si site)", "CoSi (Si site)"], "about": "The other methods are single points. These solution energies haven't been checked against measurements."}], "members": [{"member": "C49 TiSi₂ (Si site)", "r²SCAN": 1.28, "PBEsol": 1.45, "RPBE": 1.34, "optB86b-vdW": 1.33}, {"member": "TiSi (Si site)", "r²SCAN": 1.93, "PBEsol": 2.0, "RPBE": 1.95, "optB86b-vdW": 1.91}, {"member": "TiSi₂ (Si site)", "r²SCAN": 1.3, "PBEsol": 1.43, "RPBE": 1.35, "optB86b-vdW": 1.3}, {"member": "Ti₅Si₃ (Si site)", "r²SCAN": 1.42, "PBEsol": 1.52, "RPBE": 1.5, "optB86b-vdW": 1.45}, {"member": "VSi₂ (Si site)"}, {"member": "CoSi (Si site)"}, {"member": "CoSi₂ (Si site)", "r²SCAN": 1.73, "PBEsol": 1.79, "RPBE": 1.66, "optB86b-vdW": 1.65}, {"member": "NiSi (Si site)", "r²SCAN": 1.29, "PBEsol": 1.43, "RPBE": 1.25, "optB86b-vdW": 1.24}, {"member": "NiSi₂ (Si site)", "r²SCAN": 1.3, "PBEsol": 1.34, "RPBE": 1.18, "optB86b-vdW": 1.18}, {"member": "Ni₂Si (Si site)", "r²SCAN": 1.82, "PBEsol": 1.91, "RPBE": 1.68, "optB86b-vdW": 1.69}, {"member": "Ni₃Si (Si site)", "r²SCAN": 1.6, "PBEsol": 1.7, "RPBE": 1.46, "optB86b-vdW": 1.48}, {"member": "ZrSi₂ (Si site)", "r²SCAN": 0.54, "PBEsol": 0.72, "RPBE": 0.69, "optB86b-vdW": 0.67}, {"member": "NbSi₂ (Si site)", "r²SCAN": 1.45, "PBEsol": 1.57, "RPBE": 1.54, "optB86b-vdW": 1.45}, {"member": "MoSi₂ (Si site)", "note": "Its own record lists a doubt.", "r²SCAN": 2.01, "PBEsol": 2.1, "RPBE": 2.05, "optB86b-vdW": 1.95}, {"member": "Mo₃Si (Si site)", "r²SCAN": 1.74, "PBEsol": 1.86, "RPBE": 1.79, "optB86b-vdW": 1.72}, {"member": "CsCl-type RuSi (Si site)", "r²SCAN": 2.22, "PBEsol": 2.37, "RPBE": 2.24, "optB86b-vdW": 2.18}, {"member": "RhSi (Si site)", "r²SCAN": 1.38, "PBEsol": 1.57, "RPBE": 1.41, "optB86b-vdW": 1.37}, {"member": "Pd₂Si (Si site)", "r²SCAN": 0.37, "PBEsol": 0.66, "RPBE": 0.42, "optB86b-vdW": 0.48}, {"member": "TaSi₂ (Si site)", "r²SCAN": 1.72, "PBEsol": 1.8, "RPBE": 1.77, "optB86b-vdW": 1.68}, {"member": "WSi₂ (Si site)", "note": "Its own record lists a doubt.", "r²SCAN": 2.29, "PBEsol": 2.33, "RPBE": 2.29, "optB86b-vdW": 2.19}, {"member": "IrSi (Si site)", "r²SCAN": 1.37, "PBEsol": 1.51, "RPBE": 1.43, "optB86b-vdW": 1.37}]}, {"quantity": "the migration barrier of the guest and a vacancy as a pair, along the easiest direction, in eV", "methods_and_checks": [{"for": ["C49 TiSi₂ (Si site)", "TiSi (Si site)", "TiSi₂ (Si site)", "CoSi₂ (Si site)", "NiSi (Si site)", "NiSi₂ (Si site)", "ZrSi₂ (Si site)", "NbSi₂ (Si site)", "MoSi₂ (Si site)", "CsCl-type RuSi (Si site)", "RhSi (Si site)", "TaSi₂ (Si site)", "WSi₂ (Si site)", "IrSi (Si site)"], "about": "Calculated in the DFT code at 0 K, at r²SCAN's structures, which began from a learned potential's search. The other methods are single points. In compounds, activation energies were on average 51% off the measured ones, and 9 of 10 were too high. That misses our mark for the values."}, {"for": ["VSi₂ (Si site)", "CoSi (Si site)"], "about": "The other methods are single points. In compounds, activation energies were on average 51% off the measured ones, and 9 of 10 were too high. That misses our mark for the values."}], "members": [{"member": "C49 TiSi₂ (Si site)", "r²SCAN": 0.88, "PBEsol": 0.81, "RPBE": 0.79, "optB86b-vdW": 0.79}, {"member": "TiSi (Si site)", "r²SCAN": 3.67, "PBEsol": 3.52, "RPBE": 3.34, "optB86b-vdW": 3.4}, {"member": "TiSi₂ (Si site)", "r²SCAN": 0.83, "PBEsol": 0.96, "RPBE": 0.86, "optB86b-vdW": 0.81}, {"member": "VSi₂ (Si site)"}, {"member": "CoSi (Si site)"}, {"member": "CoSi₂ (Si site)", "note": "Its own record lists a doubt.", "r²SCAN": 1.52, "PBEsol": 1.41, "RPBE": 1.31, "optB86b-vdW": 1.34}, {"member": "NiSi (Si site)", "note": "A host atom's hop limits the path, and atoms can take wrong sites well under its top. Cycles with two host atoms on wrong sites weren't tried, so the barrier is an upper bound. Its own record lists a doubt.", "r²SCAN": 1.51, "PBEsol": 1.6, "RPBE": 1.4, "optB86b-vdW": 1.49}, {"member": "NiSi₂ (Si site)", "note": "A host atom's hop limits the path, and atoms can take wrong sites well under its top. Cycles with two host atoms on wrong sites weren't tried, so the barrier is an upper bound. Its own record lists a doubt.", "r²SCAN": 1.48, "PBEsol": 1.35, "RPBE": 1.3, "optB86b-vdW": 1.28}, {"member": "ZrSi₂ (Si site)", "r²SCAN": 1.08, "PBEsol": 0.92, "RPBE": 0.91, "optB86b-vdW": 0.88}, {"member": "NbSi₂ (Si site)", "r²SCAN": 1.01, "PBEsol": 1.0, "RPBE": 0.95, "optB86b-vdW": 0.9}, {"member": "MoSi₂ (Si site)", "note": "Its own record lists a doubt.", "r²SCAN": 0.84, "PBEsol": 0.85, "RPBE": 0.79, "optB86b-vdW": 0.77}, {"member": "CsCl-type RuSi (Si site)", "r²SCAN": 2.71, "PBEsol": 2.58, "RPBE": 2.34, "optB86b-vdW": 2.39}, {"member": "RhSi (Si site)", "r²SCAN": 1.42, "PBEsol": 1.43, "RPBE": 1.31, "optB86b-vdW": 1.38}, {"member": "TaSi₂ (Si site)", "r²SCAN": 1.06, "PBEsol": 1.02, "RPBE": 0.97, "optB86b-vdW": 0.93}, {"member": "WSi₂ (Si site)", "note": "Its own record lists a doubt.", "r²SCAN": 0.91, "PBEsol": 0.89, "RPBE": 0.83, "optB86b-vdW": 0.82}, {"member": "IrSi (Si site)", "note": "A host atom's hop limits the path, and atoms can take wrong sites well under its top. Cycles with two host atoms on wrong sites weren't tried, so the barrier is an upper bound. Its own record lists a doubt.", "r²SCAN": 1.49, "PBEsol": 1.57, "RPBE": 1.38, "optB86b-vdW": 1.43}]}, {"quantity": "the activation energy at a fixed concentration of vacancies, in eV", "methods_and_checks": [{"for": ["C49 TiSi₂ (Si site)", "TiSi (Si site)", "TiSi₂ (Si site)", "CoSi₂ (Si site)", "NiSi (Si site)", "NiSi₂ (Si site)", "ZrSi₂ (Si site)", "NbSi₂ (Si site)", "MoSi₂ (Si site)", "CsCl-type RuSi (Si site)", "RhSi (Si site)", "TaSi₂ (Si site)", "WSi₂ (Si site)", "IrSi (Si site)"], "about": "Calculated in the DFT code at 0 K, at r²SCAN's structures, which began from a learned potential's search. The other methods are single points. In compounds, activation energies were on average 51% off the measured ones, and 9 of 10 were too high. That misses our mark for the values."}, {"for": ["VSi₂ (Si site)", "CoSi (Si site)"], "about": "The other methods are single points. In compounds, activation energies were on average 51% off the measured ones, and 9 of 10 were too high. That misses our mark for the values."}], "members": [{"member": "C49 TiSi₂ (Si site)", "r²SCAN": 0.62, "PBEsol": 0.41, "RPBE": 0.48, "optB86b-vdW": 0.4}, {"member": "TiSi (Si site)", "r²SCAN": 3.04, "PBEsol": 2.92, "RPBE": 2.75, "optB86b-vdW": 2.82}, {"member": "TiSi₂ (Si site)", "r²SCAN": 0.44, "PBEsol": 0.56, "RPBE": 0.47, "optB86b-vdW": 0.41}, {"member": "VSi₂ (Si site)"}, {"member": "CoSi (Si site)"}, {"member": "CoSi₂ (Si site)", "note": "Its own record lists a doubt.", "r²SCAN": 1.26, "PBEsol": 1.02, "RPBE": 1.09, "optB86b-vdW": 1.1}, {"member": "NiSi (Si site)", "note": "A host atom's hop limits the path, and atoms can take wrong sites well under its top. Cycles with two host atoms on wrong sites weren't tried, so the barrier is an upper bound. Its own record lists a doubt.", "r²SCAN": 1.15, "PBEsol": 1.26, "RPBE": 1.06, "optB86b-vdW": 1.17}, {"member": "NiSi₂ (Si site)", "note": "A host atom's hop limits the path, and atoms can take wrong sites well under its top. Cycles with two host atoms on wrong sites weren't tried, so the barrier is an upper bound. Its own record lists a doubt.", "r²SCAN": 1.0, "PBEsol": 0.87, "RPBE": 0.85, "optB86b-vdW": 0.83}, {"member": "ZrSi₂ (Si site)", "r²SCAN": 1.04, "PBEsol": 0.89, "RPBE": 0.87, "optB86b-vdW": 0.85}, {"member": "NbSi₂ (Si site)", "r²SCAN": 0.6, "PBEsol": 0.59, "RPBE": 0.54, "optB86b-vdW": 0.5}, {"member": "MoSi₂ (Si site)", "note": "Its own record lists a doubt.", "r²SCAN": 0.3, "PBEsol": 0.34, "RPBE": 0.27, "optB86b-vdW": 0.27}, {"member": "CsCl-type RuSi (Si site)", "r²SCAN": 2.38, "PBEsol": 2.23, "RPBE": 1.99, "optB86b-vdW": 2.04}, {"member": "RhSi (Si site)", "r²SCAN": 1.08, "PBEsol": 1.1, "RPBE": 0.99, "optB86b-vdW": 1.08}, {"member": "TaSi₂ (Si site)", "r²SCAN": 0.62, "PBEsol": 0.59, "RPBE": 0.54, "optB86b-vdW": 0.51}, {"member": "WSi₂ (Si site)", "note": "Its own record lists a doubt.", "r²SCAN": 0.36, "PBEsol": 0.39, "RPBE": 0.33, "optB86b-vdW": 0.33}, {"member": "IrSi (Si site)", "note": "A host atom's hop limits the path, and atoms can take wrong sites well under its top. Cycles with two host atoms on wrong sites weren't tried, so the barrier is an upper bound. Its own record lists a doubt.", "r²SCAN": 1.09, "PBEsol": 1.21, "RPBE": 0.98, "optB86b-vdW": 1.05}]}, {"quantity": "the binding energy of the lowest pair of the guest and a vacancy, positive where they attract, in eV", "methods_and_checks": [{"for": ["C49 TiSi₂ (Si site)", "TiSi (Si site)", "TiSi₂ (Si site)", "CoSi₂ (Si site)", "NiSi (Si site)", "NiSi₂ (Si site)", "ZrSi₂ (Si site)", "NbSi₂ (Si site)", "MoSi₂ (Si site)", "CsCl-type RuSi (Si site)", "RhSi (Si site)", "TaSi₂ (Si site)", "WSi₂ (Si site)", "IrSi (Si site)"], "about": "Calculated in the DFT code at 0 K, at r²SCAN's structures, which began from a learned potential's search. The other methods are single points. In compounds, activation energies were on average 51% off the measured ones, and 9 of 10 were too high. That misses our mark for the values."}, {"for": ["VSi₂ (Si site)", "CoSi (Si site)"], "about": "The other methods are single points. In compounds, activation energies were on average 51% off the measured ones, and 9 of 10 were too high. That misses our mark for the values."}], "members": [{"member": "C49 TiSi₂ (Si site)", "r²SCAN": 0.26, "PBEsol": 0.4, "RPBE": 0.31, "optB86b-vdW": 0.38}, {"member": "TiSi (Si site)", "r²SCAN": 0.62, "PBEsol": 0.6, "RPBE": 0.59, "optB86b-vdW": 0.58}, {"member": "TiSi₂ (Si site)", "r²SCAN": 0.39, "PBEsol": 0.4, "RPBE": 0.39, "optB86b-vdW": 0.39}, {"member": "VSi₂ (Si site)"}, {"member": "CoSi (Si site)"}, {"member": "CoSi₂ (Si site)", "note": "Its own record lists a doubt.", "r²SCAN": 0.26, "PBEsol": 0.39, "RPBE": 0.22, "optB86b-vdW": 0.24}, {"member": "NiSi (Si site)", "note": "A host atom's hop limits the path, and atoms can take wrong sites well under its top. Cycles with two host atoms on wrong sites weren't tried, so the barrier is an upper bound. Its own record lists a doubt.", "r²SCAN": 0.36, "PBEsol": 0.34, "RPBE": 0.34, "optB86b-vdW": 0.32}, {"member": "NiSi₂ (Si site)", "note": "A host atom's hop limits the path, and atoms can take wrong sites well under its top. Cycles with two host atoms on wrong sites weren't tried, so the barrier is an upper bound. Its own record lists a doubt.", "r²SCAN": 0.49, "PBEsol": 0.48, "RPBE": 0.44, "optB86b-vdW": 0.45}, {"member": "ZrSi₂ (Si site)", "r²SCAN": 0.04, "PBEsol": 0.03, "RPBE": 0.04, "optB86b-vdW": 0.04}, {"member": "NbSi₂ (Si site)", "r²SCAN": 0.41, "PBEsol": 0.41, "RPBE": 0.41, "optB86b-vdW": 0.4}, {"member": "MoSi₂ (Si site)", "note": "Its own record lists a doubt.", "r²SCAN": 0.53, "PBEsol": 0.52, "RPBE": 0.52, "optB86b-vdW": 0.5}, {"member": "CsCl-type RuSi (Si site)", "r²SCAN": 0.34, "PBEsol": 0.35, "RPBE": 0.35, "optB86b-vdW": 0.35}, {"member": "RhSi (Si site)", "r²SCAN": 0.34, "PBEsol": 0.32, "RPBE": 0.32, "optB86b-vdW": 0.3}, {"member": "TaSi₂ (Si site)", "r²SCAN": 0.44, "PBEsol": 0.44, "RPBE": 0.43, "optB86b-vdW": 0.42}, {"member": "WSi₂ (Si site)", "note": "Its own record lists a doubt.", "r²SCAN": 0.54, "PBEsol": 0.5, "RPBE": 0.5, "optB86b-vdW": 0.5}, {"member": "IrSi (Si site)", "note": "A host atom's hop limits the path, and atoms can take wrong sites well under its top. Cycles with two host atoms on wrong sites weren't tried, so the barrier is an upper bound. Its own record lists a doubt.", "r²SCAN": 0.4, "PBEsol": 0.36, "RPBE": 0.4, "optB86b-vdW": 0.38}]}]}